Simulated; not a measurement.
{"formula": "K2Mn3Br2Cl6", "space_group": "R-3m", "property": "band gap", "method": {"name": "HSE06, without phonons or spin–orbit coupling", "program": "dft"}, "notes": ["Whether the gap is direct is judged in the zone of the magnetic cell, which is twice as large as the crystal's primitive cell and folds its bands.", "Excitations within a partly filled d shell can absorb light far below this gap.", "The remaining notes are on the crystal's structure and ground state.", "r²SCAN+U+rVV10 can choose the wrong magnetic order, or give one to a crystal that really has none."], "caution": "The crystal's structure or ground state is in some doubt; see the notes after the results.", "values": {"band_gap_eV": 4.77, "gap_type": "direct", "least_direct_gap_eV": 4.77, "sizes_of_the_largest_moments_within_atomic_spheres_μB": {"Mn": 4.5}}, "structure": {"cell": {"a": 7.633, "c": 21.09}, "sites": [["K", "6c", 0, 0, 0.3426], ["Mn", "9d", 0.5, 0, 0.5], ["Br", "6c", 0, 0, 0.0898], ["Cl", "18h", 0.1557, 0.8443, 0.2315]], "relaxed_in": "r²SCAN+U+rVV10 (U = 1.7 eV on Mn)", "starting_structure": "a calculated one, made by putting other elements into a structure from the Materials Project or the Crystallography Open Database and relaxing it with the learned potential PET-OMat"}, "ground_state": {"method": "r²SCAN+U+rVV10", "program": "dft", "energy_above_hull_meV_per_atom": 22, "band_gap_eV": 4.07, "magnetic_order": "antiferromagnetic", "kind_of_order_is_decided_in_this_method": false}, "notes_on_the_results": {"notes": ["The remaining notes are on the crystal's structure and ground state.", "The magnetic order is undecided, since the lowest states are too close to rank with confidence.", "The gap depends on the order: in r²SCAN+U+rVV10 and on the same k-points, another state, with a net moment of 15.0 μB per formula unit, has a gap that is 0.05 eV narrower."], "on_the_method": {"known_error": "We have no test on such salts of divalent manganese, and in our tests on ten ionic halides without moments, to which it gave 4 to 6 eV, HSE06 was 1.1 to 2.6 eV narrower than the measured band gap."}}, "run_times": {"this_property": ["HSE06 single point with band energies (26 atoms, 16 k-points, bands at 2 k-points, spin-polarised): 96 s on 32 vCPUs (Intel Xeon)."]}}